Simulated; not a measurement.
{"material": "CaAu₅ on SiGe(001)", "family": "metallic compounds on silicon and germanium", "design": {"semiconductor": "SiGe", "face": "(001)", "contact": "CaAu5"}, "name": "CaAu₅ on SiGe(001)", "semiconductor": "SiGe", "semiconductor_face": "(001)", "contact": "CaAu5", "contact_structure": "relaxed from COD 1510549", "contact_space_group": "F-43m", "spin": "none, so any magnetic order is left out", "terminating_element": null, "segregated_element": null, "method": "Periodic cells of alternating semiconductor and contact, each with two interfaces and its own orientation of the contact, which takes the strain. The learned potential PET-MAD chose each cell's endings and arrangement. Our DFT code then relaxed all but the semiconductor's middle in r²SCAN (PAW, 480 eV). A barrier joins r²SCAN's Fermi level to the bulk's HSE06 band edges through the electrostatic potential in that middle, with spin–orbit coupling in the valence edge. It and the interface energy are means of the cell's two interfaces. The interface energy is against the bulk semiconductor and the strained contact, whose strain energy is the learned potential's, at the chemical potentials given, which are in the middle of any range that is left free, and against the pure element for any added atoms. That with no reservoir has each cell at the potentials that favour it least, of those that the two crystals allow. A relaxation has settled once its forces are under 0.12 eV/Å and the next step promises under 0.03 eV, or once they are under 0.35 eV/Å and two steps have gained under 0.03 eV.", "check_against_measurements": {"summary": "This method failed its comparison with measurements on such contacts. Against published barriers of 12 compound contacts on Si and Ge, half of them sputtered nitrides and most with one reading, it was 0.30 eV off (root mean square). The difference between two contacts was 0.36 eV off, which is worse than the 0.26 eV of predicting none, and had the right sign in only 7 of 18 pairs that differ by 0.2 eV or more. Three of the nitrides, including the worst miss, had an amorphous layer at the interface, which the calculation lacks, but it fails without them too. SiGe and interface energies are unchecked. So these values are this method's, and aren't known to be a real contact's.", "properties": {}}, "notes": ["every interface is clean and at 0 K; the search lets the outer 3 to 4 Å of each crystal mix, which for a reactive metal can take up most or all of the contact, as that may be only 11 Å thick", "the search is short and can miss the lowest arrangement, and the barriers have no image lowering or band bending", "the k-mesh is shifted to leave out the zone's centre, so states at a band's very edge aren't sampled; a negative barrier means that the Fermi level lies in the band, and its size is rough", "VASP supplied the band edges' small steps from the k-mesh to the true extrema, and the spin–orbit shift", "SiGe is an ordered crystal, which stands for the alloy with equal parts"], "caution": "Some of these results are doubtful; see the notes after them.", "electron_barrier_eV": 0.51, "hole_barrier_eV": 0.52, "hse06_band_gap_eV": 1.03, "interface_energy_J_per_m2": 0.23, "interface_energy_with_no_reservoir_J_per_m2": 0.98, "values_are": "means over the cells", "cells_without_a_result": 0, "barrier_standard_error_eV": 0.28, "barrier_standard_error_is": "from these cells' scatter", "chemical_potentials_against_the_elements_eV": {"Si": 0.01, "Ge": 0.01, "Ca": -1.36, "Au": -0.26}, "cells": [{"contact_face": "(100)", "contact_strains_percent": [0.6, 0.6], "area_angstrom2": 61.5, "formula": "Au30Ca11Ge36Si36", "electron_barrier_eV": 0.23, "hole_barrier_eV": 0.8, "interface_energy_J_per_m2": 0.2, "rough_electron_barriers_at_the_semiconductors_upper_and_lower_faces_from_the_field_in_its_middle_eV": [0.08, 0.38], "k_mesh": [4, 4, 1], "largest_force_eV_per_angstrom": 0.086, "relaxation_settled": true, "thickest_mixed_layer_angstrom": 0.0, "contact_atoms": 41, "contact_atoms_over_3.6_angstrom_from_the_semiconductors": 26, "structure_from_the_learned_potential": {"lattice_angstrom": [[7.841, 0.0, 0.0], [0.0, 7.841, 0.0], [-1.571, -1.591, 38.781]], "species": ["Au", "Au", "Au", "Au", "Au", "Au", "Au", "Au", "Ca", "Au", "Au", "Ca", "Ca", "Ge", "Ge", "Ge", "Ge", "Si", "Si", "Si", "Si", "Ge", "Ge", "Ge", "Ge", "Si", "Si", "Si", "Si", "Ge", "Ge", "Ge", "Ge", "Si", "Si", "Si", "Si", "Ge", "Ge", "Ge", "Ge", "Si", "Si", "Si", "Si", "Ge", "Ge", "Ge", "Ge", "Si", "Si", "Si", "Si", "Ge", "Ge", "Ge", "Ge", "Si", "Si", "Si", "Si", "Ge", "Ge", "Ge", "Ge", "Si", "Si", "Si", "Si", "Ge", "Ge", "Ge", "Ge", "Si", "Si", "Si", "Si", "Ge", "Ge", "Ge", "Ge", "Si", "Si", "Si", "Si", "Ca", "Ca", "Ca", "Au", "Ca", "Au", "Au", "Au", "Au", "Au", "Au", "Au", "Au", "Au", "Ca", "Ca", "Au", "Au", "Au", "Au", "Au", "Au", "Au", "Au", "Au", "Au", "Ca", "Ca"], "cartesian_positions_angstrom": [[7.766, 7.76, -14.938], [3.827, 3.768, -14.869], [1.787, 5.726, -14.866], [5.726, 1.821, -14.931], [0.58, 2.88, -14.511], [5.175, 6.502, -14.242], [3.766, 1.7, -12.94], [0.053, 6.15, -12.732], [5.912, 3.89, -12.584], [0.898, 1.06, -12.396], [3.038, 6.914, -12.43], [2.051, 4.002, -12.286], [5.838, 0.064, -11.569], [3.949, 2.52, -10.425], [0.046, 2.465, -10.408], [3.902, 5.426, -10.437], [7.812, 5.283, -10.38], [5.854, 5.787, -9.043], [5.904, 2.064, -9.043], [1.956, 5.767, -9.05], [1.992, 2.08, -9.045], [1.961, 7.844, -7.769], [5.886, 7.847, -7.715], [5.876, 3.925, -7.533], [1.964, 3.924, -7.532], [3.913, 3.922, -6.19], [3.905, -0.003, -6.302], [0.005, 3.922, -6.195], [0.018, 0.003, -6.299], [3.921, 5.881, -4.852], [3.921, 1.96, -4.852], [0.0, 5.881, -4.852], [0.0, 1.96, -4.852], [5.881, 1.96, -3.465], [5.881, 5.881, -3.465], [1.96, 1.96, -3.465], [1.96, 5.881, -3.465], [5.881, 3.921, -2.079], [5.881, 0.0, -2.079], [1.96, 3.921, -2.079], [1.96, 0.0, -2.079], [0.0, 0.0, -0.693], [0.0, 3.921, -0.693], [3.921, 0.0, -0.693], [3.921, 3.921, -0.693], [0.0, 1.96, 0.693], [0.0, 5.881, 0.693], [3.921, 1.96, 0.693], [3.921, 5.881, 0.693], [1.96, 5.881, 2.079], [1.96, 1.96, 2.079], [5.881, 5.881, 2.079], [5.881, 1.96, 2.079], [1.96, 0.0, 3.465], [1.96, 3.921, 3.465], [5.881, 0.0, 3.465], [5.881, 3.921, 3.465], [3.921, 3.921, 4.852], [3.921, 0.0, 4.852], [7.841, 3.921, 4.852], [7.841, 0.0, 4.852], [3.922, 5.899, 6.245], [3.921, 1.94, 6.241], [7.839, 5.9, 6.242], [7.842, 1.939, 6.241], [5.88, 1.905, 7.63], [5.881, 5.926, 7.638], [1.96, 1.908, 7.631], [1.957, 5.93, 7.629], [5.882, 3.91, 8.909], [1.954, 3.92, 8.905], [5.878, -0.001, 9.137], [1.959, -0.003, 9.132], [3.914, 3.895, 10.244], [7.839, 3.914, 10.26], [3.916, 7.825, 10.576], [7.841, 7.856, 10.572], [3.941, 5.676, 11.811], [3.91, 2.12, 11.82], [7.841, 5.726, 11.799], [7.85, 2.134, 11.84], [1.93, 5.19, 13.205], [1.97, 2.65, 13.267], [5.868, 2.646, 13.217], [5.938, 5.233, 13.266], [3.939, 7.723, 13.925], [7.826, 0.076, 14.042], [4.039, 3.996, 15.244], [1.919, 6.193, 15.424], [7.827, 3.813, 15.543], [2.13, 1.654, 15.518], [5.676, 1.556, 15.429], [5.981, 6.304, 15.673], [7.613, 1.107, 17.196], [3.113, 5.133, 17.645], [0.245, 5.971, 17.777], [2.346, 0.075, 17.766], [5.933, 4.315, 17.788], [4.049, 2.199, 17.691], [5.233, 7.214, 18.736], [1.244, 3.13, 19.076], [4.103, 3.951, 19.975], [0.302, 0.237, 19.875], [6.187, 2.217, 19.648], [2.122, 6.148, 20.072], [7.077, 5.216, 20.658], [3.228, 1.133, 20.711], [0.273, 2.224, 21.814], [4.268, 6.084, 21.776], [2.214, 4.162, 21.993], [6.056, 0.255, 21.696], [1.231, 7.064, 22.95], [5.25, 3.213, 22.618]]}, "structure_relaxed_in_r2scan": {"lattice_angstrom": [[7.841, 0.0, 0.0], [0.0, 7.841, 0.0], [-1.531, -1.493, 38.779]], "species": ["Au", "Au", "Au", "Au", "Au", "Au", "Au", "Au", "Ca", "Au", "Au", "Ca", "Ca", "Ge", "Ge", "Ge", "Ge", "Si", "Si", "Si", "Si", "Ge", "Ge", "Ge", "Ge", "Si", "Si", "Si", "Si", "Ge", "Ge", "Ge", "Ge", "Si", "Si", "Si", "Si", "Ge", "Ge", "Ge", "Ge", "Si", "Si", "Si", "Si", "Ge", "Ge", "Ge", "Ge", "Si", "Si", "Si", "Si", "Ge", "Ge", "Ge", "Ge", "Si", "Si", "Si", "Si", "Ge", "Ge", "Ge", "Ge", "Si", "Si", "Si", "Si", "Ge", "Ge", "Ge", "Ge", "Si", "Si", "Si", "Si", "Ge", "Ge", "Ge", "Ge", "Si", "Si", "Si", "Si", "Ca", "Ca", "Ca", "Au", "Ca", "Au", "Au", "Au", "Au", "Au", "Au", "Au", "Au", "Au", "Ca", "Ca", "Au", "Au", "Au", "Au", "Au", "Au", "Au", "Au", "Au", "Au", "Ca", "Ca"], "cartesian_positions_angstrom": [[7.676, 7.711, -14.923], [3.816, 3.787, -14.84], [1.714, 5.666, -14.88], [5.687, 1.798, -14.954], [0.51, 2.834, -14.513], [5.144, 6.449, -14.216], [3.748, 1.682, -12.962], [0.067, 6.173, -12.719], [5.943, 3.863, -12.647], [0.937, 1.044, -12.397], [3.024, 6.946, -12.358], [2.059, 3.991, -12.34], [5.85, 0.092, -11.611], [3.976, 2.565, -10.448], [0.054, 2.482, -10.423], [3.91, 5.394, -10.44], [7.818, 5.252, -10.387], [5.859, 5.775, -9.045], [5.914, 2.085, -9.037], [1.963, 5.76, -9.049], [2.011, 2.093, -9.054], [1.966, 7.847, -7.775], [5.892, 7.848, -7.724], [5.885, 3.93, -7.527], [1.97, 3.922, -7.531], [3.919, 3.921, -6.185], [3.912, -0.002, -6.309], [0.014, 3.923, -6.188], [0.021, 0.004, -6.307], [3.921, 5.881, -4.852], [3.921, 1.96, -4.852], [0.0, 5.881, -4.852], [0.0, 1.96, -4.852], [5.881, 1.96, -3.465], [5.881, 5.881, -3.465], [1.96, 1.96, -3.465], [1.96, 5.881, -3.465], [5.881, 3.921, -2.079], [5.881, 0.0, -2.079], [1.96, 3.921, -2.079], [1.96, 0.0, -2.079], [0.0, 0.0, -0.693], [0.0, 3.921, -0.693], [3.921, 0.0, -0.693], [3.921, 3.921, -0.693], [0.0, 1.96, 0.693], [0.0, 5.881, 0.693], [3.921, 1.96, 0.693], [3.921, 5.881, 0.693], [1.96, 5.881, 2.079], [1.96, 1.96, 2.079], [5.881, 5.881, 2.079], [5.881, 1.96, 2.079], [1.96, 0.0, 3.465], [1.96, 3.921, 3.465], [5.881, 0.0, 3.465], [5.881, 3.921, 3.465], [3.921, 3.921, 4.852], [3.921, 0.0, 4.852], [7.841, 3.921, 4.852], [7.841, 0.0, 4.852], [3.926, 5.9, 6.248], [3.923, 1.94, 6.243], [7.844, 5.899, 6.246], [7.845, 1.94, 6.246], [5.883, 1.912, 7.636], [5.887, 5.918, 7.646], [1.966, 1.917, 7.639], [1.964, 5.924, 7.639], [5.887, 3.91, 8.931], [1.967, 3.922, 8.928], [5.887, -0.002, 9.136], [1.97, -0.001, 9.132], [3.928, 3.905, 10.275], [7.85, 3.926, 10.272], [3.928, 7.826, 10.559], [7.853, 7.855, 10.554], [3.949, 5.688, 11.838], [3.933, 2.114, 11.835], [7.844, 5.728, 11.816], [7.862, 2.141, 11.839], [1.934, 5.172, 13.227], [1.986, 2.655, 13.273], [5.892, 2.668, 13.233], [5.946, 5.211, 13.285], [3.93, 7.73, 14.032], [7.849, 0.093, 14.077], [4.03, 4.003, 15.275], [1.902, 6.188, 15.445], [7.842, 3.799, 15.616], [2.108, 1.66, 15.534], [5.693, 1.562, 15.444], [6.033, 6.294, 15.644], [7.615, 1.098, 17.213], [3.053, 5.09, 17.67], [0.21, 5.944, 17.766], [2.31, 0.044, 17.721], [5.871, 4.305, 17.787], [4.003, 2.207, 17.671], [5.219, 7.221, 18.669], [1.218, 3.117, 19.083], [4.035, 3.899, 19.984], [0.305, 0.261, 19.896], [6.159, 2.198, 19.63], [2.096, 6.166, 20.066], [7.051, 5.249, 20.55], [3.24, 1.09, 20.669], [0.289, 2.217, 21.848], [4.278, 6.088, 21.751], [2.198, 4.23, 22.02], [6.054, 0.267, 21.705], [1.223, 7.094, 22.983], [5.275, 3.266, 22.594]]}}, {"contact_face": "(111)", "contact_strains_percent": [0.6, -3.2], "area_angstrom2": 76.9, "formula": "Au49Ca14Ge49Si45", "electron_barrier_eV": 0.79, "hole_barrier_eV": 0.24, "interface_energy_J_per_m2": 0.25, "k_mesh": [6, 2, 1], "largest_force_eV_per_angstrom": 0.047, "relaxation_settled": true, "thickest_mixed_layer_angstrom": 0.2, "contact_atoms": 63, "contact_atoms_over_3.6_angstrom_from_the_semiconductors": 46, "structure_from_the_learned_potential": {"lattice_angstrom": [[3.921, 3.921, 0.0], [-11.762, 7.841, 0.0], [6.075, -2.126, 43.102]], "species": ["Au", "Au", "Au", "Au", "Au", "Au", "Au", "Au", "Au", "Au", "Au", "Ca", "Au", "Ca", "Ca", "Ca", "Au", "Au", "Ge", "Au", "Ge", "Ge", "Ge", "Si", "Si", "Si", "Si", "Si", "Ge", "Ge", "Ge", "Ge", "Ge", "Si", "Si", "Si", "Si", "Si", "Ge", "Ge", "Ge", "Ge", "Ge", "Si", "Si", "Si", "Si", "Si", "Ge", "Ge", "Ge", "Ge", "Ge", "Si", "Si", "Si", "Si", "Si", "Ge", "Ge", "Ge", "Ge", "Ge", "Si", "Si", "Si", "Si", "Si", "Ge", "Ge", "Ge", "Ge", "Ge", "Si", "Si", "Si", "Si", "Si", "Ge", "Ge", "Ge", "Ge", "Ge", "Si", "Si", "Si", "Si", "Si", "Ge", "Ge", "Ge", "Ge", "Ge", "Si", "Si", "Si", "Si", "Si", "Ge", "Ge", "Ge", "Ge", "Ge", "Si", "Si", "Si", "Si", "Si", "Ge", "Ge", "Ge", "Ge", "Ge", "Ca", "Au", "Au", "Au", "Au", "Ca", "Ca", "Ca", "Au", "Au", "Au", "Au", "Au", "Au", "Au", "Au", "Au", "Au", "Au", "Au", "Au", "Au", "Au", "Ca", "Ca", "Ca", "Au", "Au", "Au", "Au", "Au", "Au", "Au", "Au", "Au", "Au", "Au", "Au", "Au", "Au", "Au", "Ca", "Ca", "Ca"], "cartesian_positions_angstrom": [[-3.095, 7.534, -17.792], [-5.102, 5.607, -17.69], [0.832, 1.638, -17.604], [-4.391, 2.983, -17.652], [-1.768, 2.251, -17.63], [0.156, 4.233, -17.628], [-8.269, 8.915, -17.378], [-10.206, 6.903, -17.289], [-5.654, 8.219, -17.28], [2.674, 3.793, -16.208], [-2.154, 4.536, -16.013], [-7.61, 6.569, -15.523], [-5.695, 4.108, -15.44], [-0.104, 2.314, -14.818], [-3.972, 6.376, -14.695], [0.232, 6.015, -14.667], [-9.075, 9.512, -14.545], [-6.201, 9.301, -14.726], [2.168, 4.007, -13.368], [-1.945, 4.203, -13.247], [-9.747, 7.492, -13.27], [-6.013, 4.618, -13.026], [-6.019, 7.464, -12.951], [0.121, 3.95, -12.015], [-3.944, 4.061, -11.899], [-11.681, 7.811, -11.878], [-4.005, 7.868, -11.696], [-7.967, 7.743, -11.671], [0.012, 5.922, -10.562], [0.05, 1.995, -10.534], [-7.868, 9.801, -10.415], [-3.864, 5.887, -10.345], [-7.909, 5.852, -10.243], [-1.938, 1.997, -9.142], [1.936, 1.986, -9.044], [-1.879, 5.88, -9.037], [-5.865, 5.869, -8.979], [-5.963, 9.783, -8.943], [1.957, 3.966, -7.685], [-1.928, 3.91, -7.666], [-9.834, 7.867, -7.626], [-1.926, 7.821, -7.616], [-5.904, 7.82, -7.581], [-0.026, 0.011, -6.247], [-3.91, 7.838, -6.238], [-7.873, 7.838, -6.228], [0.016, 3.924, -6.257], [-3.886, 3.919, -6.246], [0.0, 1.96, -4.852], [-7.841, 5.881, -4.852], [-7.841, 9.802, -4.852], [0.0, 5.881, -4.852], [-3.921, 5.881, -4.852], [-5.881, 9.802, -3.465], [-1.96, 5.881, -3.465], [-5.881, 5.881, -3.465], [1.96, 1.96, -3.465], [-1.96, 1.96, -3.465], [-9.802, 7.841, -2.079], [-5.881, 3.921, -2.079], [-5.881, 7.841, -2.079], [1.96, 3.921, -2.079], [-1.96, 3.921, -2.079], [-3.921, 7.841, -0.693], [0.0, 3.921, -0.693], [-3.921, 3.921, -0.693], [-7.841, 7.841, -0.693], [0.0, 0.0, -0.693], [-7.841, 5.881, 0.693], [0.0, 5.881, 0.693], [-3.921, 5.881, 0.693], [-7.841, 9.802, 0.693], [0.0, 1.96, 0.693], [-1.96, 5.881, 2.079], [1.96, 1.96, 2.079], [-1.96, 1.96, 2.079], [-5.881, 5.881, 2.079], [-5.881, 9.802, 2.079], [-5.881, 3.921, 3.465], [1.96, 3.921, 3.465], [-1.96, 3.921, 3.465], [-5.881, 7.841, 3.465], [-9.802, 7.841, 3.465], [0.0, 3.921, 4.852], [-7.841, 7.841, 4.852], [0.0, 0.0, 4.852], [-3.921, 3.921, 4.852], [-3.921, 7.841, 4.852], [0.017, 5.888, 6.246], [-7.812, 9.807, 6.24], [-0.018, 1.955, 6.234], [-3.938, 5.877, 6.24], [-7.857, 5.871, 6.255], [-9.799, 9.799, 7.572], [-1.963, 5.934, 7.6], [-5.898, 5.827, 7.645], [-1.953, 1.955, 7.672], [-5.88, 9.8, 7.69], [-1.949, 4.001, 8.964], [-5.908, 7.767, 9.017], [1.981, 3.842, 9.021], [-9.763, 7.921, 9.026], [-2.005, 7.812, 9.105], [-7.802, 11.691, 10.405], [-0.008, 3.903, 10.406], [-3.873, 3.961, 10.402], [-7.828, 7.8, 10.481], [-4.025, 7.763, 10.499], [-0.522, 1.876, 11.694], [0.589, 5.904, 11.692], [-7.139, 9.777, 11.753], [-8.338, 5.829, 11.816], [-4.001, 5.806, 11.932], [-1.704, 4.193, 13.209], [-6.264, 5.396, 13.229], [-0.619, 6.892, 13.739], [-8.277, 10.272, 13.851], [0.532, 1.979, 13.911], [-8.957, 7.333, 14.549], [-3.9, 6.632, 14.763], [1.564, 4.913, 14.812], [-5.727, 4.424, 16.024], [-3.128, 3.739, 16.14], [-7.018, 9.543, 16.332], [-6.41, 7.002, 16.354], [2.1, 2.286, 16.272], [-1.191, 5.7, 16.252], [0.167, 0.391, 16.336], [-0.509, 3.05, 16.303], [-4.445, 8.958, 16.479], [1.39, 4.996, 18.031], [-9.02, 7.617, 18.07], [-3.758, 6.291, 18.027], [-1.68, 4.146, 18.539], [-8.274, 10.675, 18.614], [-6.631, 5.331, 18.612], [0.532, 1.916, 19.191], [-5.944, 8.456, 19.199], [-4.644, 3.214, 19.182], [2.513, 3.893, 21.022], [-7.935, 6.505, 20.796], [-2.716, 5.205, 20.871], [-2.066, 2.574, 20.84], [-8.593, 9.115, 20.884], [-3.345, 7.817, 20.981], [-0.098, 4.515, 20.847], [-10.552, 7.157, 20.847], [-5.313, 5.876, 21.024], [0.549, 1.938, 22.594], [-5.941, 8.46, 22.567], [-4.694, 3.253, 22.591], [1.239, 5.143, 23.205], [-9.014, 7.571, 23.143], [-3.684, 6.203, 23.297], [-8.107, 10.603, 23.673], [-6.802, 5.388, 23.735], [-1.636, 4.123, 23.667]]}, "structure_relaxed_in_r2scan": {"lattice_angstrom": [[3.921, 3.921, 0.0], [-11.762, 7.841, 0.0], [6.085, -2.139, 43.049]], "species": ["Au", "Au", "Au", "Au", "Au", "Au", "Au", "Au", "Au", "Au", "Au", "Ca", "Au", "Ca", "Ca", "Ca", "Au", "Au", "Ge", "Au", "Ge", "Ge", "Ge", "Si", "Si", "Si", "Si", "Si", "Ge", "Ge", "Ge", "Ge", "Ge", "Si", "Si", "Si", "Si", "Si", "Ge", "Ge", "Ge", "Ge", "Ge", "Si", "Si", "Si", "Si", "Si", "Ge", "Ge", "Ge", "Ge", "Ge", "Si", "Si", "Si", "Si", "Si", "Ge", "Ge", "Ge", "Ge", "Ge", "Si", "Si", "Si", "Si", "Si", "Ge", "Ge", "Ge", "Ge", "Ge", "Si", "Si", "Si", "Si", "Si", "Ge", "Ge", "Ge", "Ge", "Ge", "Si", "Si", "Si", "Si", "Si", "Ge", "Ge", "Ge", "Ge", "Ge", "Si", "Si", "Si", "Si", "Si", "Ge", "Ge", "Ge", "Ge", "Ge", "Si", "Si", "Si", "Si", "Si", "Ge", "Ge", "Ge", "Ge", "Ge", "Ca", "Au", "Au", "Au", "Au", "Ca", "Ca", "Ca", "Au", "Au", "Au", "Au", "Au", "Au", "Au", "Au", "Au", "Au", "Au", "Au", "Au", "Au", "Au", "Ca", "Ca", "Ca", "Au", "Au", "Au", "Au", "Au", "Au", "Au", "Au", "Au", "Au", "Au", "Au", "Au", "Au", "Au", "Ca", "Ca", "Ca"], "cartesian_positions_angstrom": [[-3.104, 7.524, -17.801], [-5.123, 5.617, -17.652], [0.825, 1.647, -17.572], [-4.393, 2.987, -17.616], [-1.769, 2.246, -17.633], [0.147, 4.242, -17.607], [-8.284, 8.944, -17.31], [-10.202, 6.928, -17.213], [-5.653, 8.232, -17.246], [2.623, 3.801, -16.173], [-2.149, 4.497, -15.992], [-7.591, 6.572, -15.497], [-5.735, 4.084, -15.436], [-0.092, 2.288, -14.792], [-3.951, 6.302, -14.616], [0.216, 5.995, -14.627], [-9.062, 9.511, -14.488], [-6.16, 9.296, -14.712], [2.173, 4.011, -13.348], [-1.948, 4.137, -13.19], [-9.753, 7.471, -13.252], [-6.031, 4.628, -13.018], [-6.012, 7.469, -12.935], [0.138, 3.939, -12.005], [-3.969, 4.064, -11.892], [-11.677, 7.806, -11.862], [-4.006, 7.873, -11.686], [-7.962, 7.731, -11.665], [0.016, 5.92, -10.564], [0.06, 1.989, -10.526], [-7.858, 9.79, -10.415], [-3.868, 5.889, -10.348], [-7.901, 5.849, -10.234], [-1.934, 1.995, -9.14], [1.947, 1.981, -9.039], [-1.882, 5.871, -9.042], [-5.858, 5.873, -8.973], [-5.955, 9.782, -8.936], [1.957, 3.963, -7.684], [-1.929, 3.906, -7.666], [-9.829, 7.866, -7.622], [-1.923, 7.818, -7.624], [-5.899, 7.821, -7.576], [-0.024, 0.013, -6.248], [-3.903, 7.837, -6.241], [-7.868, 7.837, -6.226], [0.013, 3.924, -6.258], [-3.886, 3.918, -6.247], [0.0, 1.96, -4.852], [-7.841, 5.881, -4.852], [-7.841, 9.802, -4.852], [0.0, 5.881, -4.852], [-3.921, 5.881, -4.852], [-5.881, 9.802, -3.465], [-1.96, 5.881, -3.465], [-5.881, 5.881, -3.465], [1.96, 1.96, -3.465], [-1.96, 1.96, -3.465], [-9.802, 7.841, -2.079], [-5.881, 3.921, -2.079], [-5.881, 7.841, -2.079], [1.96, 3.921, -2.079], [-1.96, 3.921, -2.079], [-3.921, 7.841, -0.693], [0.0, 3.921, -0.693], [-3.921, 3.921, -0.693], [-7.841, 7.841, -0.693], [0.0, 0.0, -0.693], [-7.841, 5.881, 0.693], [0.0, 5.881, 0.693], [-3.921, 5.881, 0.693], [-7.841, 9.802, 0.693], [0.0, 1.96, 0.693], [-1.96, 5.881, 2.079], [1.96, 1.96, 2.079], [-1.96, 1.96, 2.079], [-5.881, 5.881, 2.079], [-5.881, 9.802, 2.079], [-5.881, 3.921, 3.465], [1.96, 3.921, 3.465], [-1.96, 3.921, 3.465], [-5.881, 7.841, 3.465], [-9.802, 7.841, 3.465], [0.0, 3.921, 4.852], [-7.841, 7.841, 4.852], [0.0, 0.0, 4.852], [-3.921, 3.921, 4.852], [-3.921, 7.841, 4.852], [0.02, 5.891, 6.248], [-7.81, 9.809, 6.238], [-0.022, 1.955, 6.233], [-3.932, 5.877, 6.236], [-7.856, 5.872, 6.254], [-9.8, 9.8, 7.562], [-1.959, 5.934, 7.599], [-5.89, 5.835, 7.635], [-1.95, 1.958, 7.677], [-5.88, 9.809, 7.686], [-1.942, 4.004, 8.968], [-5.902, 7.776, 9.005], [1.979, 3.844, 9.018], [-9.767, 7.931, 9.024], [-1.997, 7.82, 9.098], [-7.81, 11.7, 10.403], [-0.002, 3.907, 10.411], [-3.863, 3.965, 10.396], [-7.821, 7.822, 10.458], [-4.015, 7.784, 10.478], [-0.535, 1.884, 11.708], [0.585, 5.913, 11.716], [-7.128, 9.791, 11.744], [-8.337, 5.856, 11.795], [-3.98, 5.832, 11.922], [-1.726, 4.214, 13.199], [-6.251, 5.388, 13.195], [-0.63, 6.927, 13.756], [-8.223, 10.254, 13.875], [0.552, 1.981, 13.921], [-8.959, 7.32, 14.517], [-3.913, 6.631, 14.751], [1.571, 4.902, 14.786], [-5.735, 4.418, 15.991], [-3.125, 3.744, 16.142], [-7.006, 9.549, 16.382], [-6.42, 6.991, 16.357], [2.11, 2.272, 16.249], [-1.182, 5.695, 16.257], [0.162, 0.38, 16.323], [-0.506, 3.05, 16.308], [-4.43, 8.959, 16.478], [1.387, 4.988, 18.008], [-9.017, 7.636, 18.069], [-3.761, 6.284, 18.021], [-1.704, 4.131, 18.536], [-8.351, 10.693, 18.617], [-6.567, 5.277, 18.594], [0.513, 1.9, 19.18], [-5.946, 8.445, 19.182], [-4.633, 3.178, 19.164], [2.517, 3.882, 21.074], [-7.941, 6.502, 20.721], [-2.727, 5.19, 20.881], [-2.072, 2.558, 20.834], [-8.584, 9.106, 20.88], [-3.352, 7.814, 20.967], [-0.098, 4.49, 20.815], [-10.55, 7.154, 20.806], [-5.324, 5.888, 21.044], [0.555, 1.943, 22.561], [-5.94, 8.47, 22.533], [-4.7, 3.26, 22.465], [1.173, 5.161, 23.184], [-9.029, 7.539, 23.105], [-3.655, 6.209, 23.287], [-8.123, 10.596, 23.706], [-6.786, 5.378, 23.74], [-1.651, 4.103, 23.695]]}}], "notes_on_the_results": {"notes": ["at electron barriers under 0.13 eV the Fermi level is inside r²SCAN's own conduction band, whose electrons may hold the barrier up", "the search could add or remove atoms at the chemical potentials given, as if from a reservoir, and the interface energy includes what that gained; had the two crystals been their only source, with pure elements left over, the same cells would give 0.98 J/m², or less if those elements reacted in turn"]}, "run_times": ["structure search with the learned potential PET-MAD, 2 runs (113 to 157 atoms): 633 to 816 s each on 16 vCPUs (AMD EPYC).", "r²SCAN relaxation in our DFT code, 2 runs (113 to 157 atoms): 245 to 865 s each on 16 vCPUs (Intel Xeon).", "r²SCAN single point in our DFT code (113 atoms): 1,233 s on 16 vCPUs (Intel Xeon).", "r²SCAN single point in our DFT code (157 atoms): 223 s on 16 vCPUs (AMD EPYC)."]}